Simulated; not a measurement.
{"formula": "ScIrZn4", "space_group": "F-43m", "property": "electric field gradients and quadrupole couplings", "method": {"name": "r²SCAN", "program": "dft", "known_error": "In our tests on 74 crystals, 83 quadrupole couplings of various elements lay typically 10% from the measured ones, and within 25% four times in five, though small ones can be far off."}, "notes": ["The gradients are for atoms at rest. Vzz is the tensor's principal value of largest size. A coupling is the size of eQVzz/h, for the isotope's tabulated quadrupole moment Q (Stone, IAEA, INDC(NDS)-0833, 2021).", "Spin–orbit coupling is left out, which can move the gradients at and beside Ir. In our tests it moved some heavy elements' by next to nothing, and Bi's in Bi₂Se₃ by over half.", "The remaining notes are on the crystal's structure and ground state.", "In an intermetallic compound, boride, carbide or silicide of a transition metal, the gap in r²SCAN can be too wide as well as too narrow."], "values": {"sites": {"Sc": {"Vzz_1e21_V_per_m2": 0.0}, "Ir": {"Vzz_1e21_V_per_m2": 0.0}, "Zn": {"Vzz_1e21_V_per_m2": -1.91, "asymmetry": 0.0, "Vzz_axis": "along ⟨111⟩", "isotope": "67Zn", "quadrupole_coupling_size_MHz": 5.63, "highest_NQR_line_MHz": 1.69}}}, "structure": {"cell": {"a": 6.985}, "sites": [["Sc", "4a", 0, 0, 0], ["Ir", "4c", 0.25, 0.25, 0.25], ["Zn", "16e", 0.6245, 0.6245, 0.6245]], "relaxed_in": "r²SCAN", "starting_structure": "a calculated one from the Alexandria database"}, "ground_state": {"method": "r²SCAN", "program": "dft", "energy_above_hull_meV_per_atom": 0, "magnetic_order": "none"}, "notes_on_the_results": {"notes": ["Among the atoms of Zn, Vzz lies along 4 different directions."]}, "run_times": {"this_property": ["r²SCAN single point with electric field gradients (6 atoms, 432 k-points): 5 s on 4 vCPUs (AMD EPYC)."]}}